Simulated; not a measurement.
{"formula": "Ti4AuAlC2", "space_group": "P-6m2", "property": "a calculation that gave no result", "of": {"calculation": "magnetocrystalline anisotropy", "settings": {"functional": "r2SCAN", "self-consistent": false}}, "method": {"name": "magnetocrystalline anisotropy, for the crystal as relaxed in r²SCAN", "program": "dft"}, "caution": "The crystal's structure or ground state is in some doubt; see the notes after the results.", "structure": {"cell": {"a": 3.057, "c": 13.689}, "sites": [["Ti", "2g", 0, 0, 0.3338], ["Ti", "2h", "1/3", "2/3", 0.1649], ["Au", "1a", 0, 0, 0], ["Al", "1d", "1/3", "2/3", 0.5], ["C", "2i", "2/3", "1/3", 0.2492]], "relaxed_in": "r²SCAN", "starting_structure": "a calculated one from the Open Quantum Materials Database"}, "ground_state": {"method": "r²SCAN", "program": "dft", "energy_above_hull_meV_per_atom": 30, "magnetic_order": "ferromagnetic", "kind_of_order_is_decided_in_this_method": false}, "notes_on_the_results": {"notes": ["The anisotropy is not settled, since the spins' response to spin–orbit coupling could not be solved.", "The remaining notes are on the crystal's structure and ground state.", "The magnetic order is undecided, since the lowest states are too close to rank with confidence. DFT often gives a metal weak moments that the real one lacks, so this one's may not be real."]}, "run_times": {"this_calculation": ["r²SCAN single point with force-theorem magnetic anisotropy, stopped by an error (8 atoms, 432 k-points, spin-polarised): 22 s on 16 vCPUs (AMD EPYC)."]}}